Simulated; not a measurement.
{"formula": "RbSb(AsO4)2", "space_group": "P-3", "property": "elastic stiffness", "method": {"name": "r²SCAN, from the stresses under strains of about 1% with the atoms relaxed, at 0 K", "program": "dft", "known_error": "In our tests of r²SCAN on semiconductors and insulators without moments, the bulk modulus was typically 6% from the measured one (167 crystals), and the shear modulus 4%, mostly too high (57)."}, "notes": ["The constants are the independent ones, in Voigt's notation, with x along a and y in the plane of a and b.", "The first three moduli are a polycrystal's, as Hill's means of Reuss's and Voigt's bounds, and they give the sound speeds and the Debye temperature. The hydrostatic bulk modulus is a single crystal's, in the limit of zero pressure. The minimum conductivity is Cahill's estimate of what vibrations alone would carry in the same solid fully disordered, at high temperature, and isn't the crystal's.", "An elastically stable crystal can still have unstable vibrations.", "The values leave out spin–orbit coupling.", "The remaining notes are on the crystal's structure and ground state.", "The gap in r²SCAN is typically 20 to 30% too narrow, by our tests."], "values": {"bulk_modulus_GPa": 27.0, "shear_modulus_GPa": 22.9, "young_modulus_GPa": 53.5, "poisson_ratio": 0.17, "elastically_stable": true, "elastic_constants_GPa": {"C11": 84.7, "C12": 11.6, "C13": 13.9, "C33": 26.9, "C44": 18.9, "C14": 1.5, "C15": 0.8}, "density_g_per_cm3": 4.18, "hydrostatic_bulk_modulus_GPa": 23.4, "bulk_modulus_bounds_GPa": [23.4, 30.6], "shear_modulus_bounds_GPa": [20.4, 25.3], "universal_anisotropy_index": 1.5, "bulk_over_shear_modulus": 1.18, "young_moduli_along_x_y_z_GPa": [77.1, 77.1, 22.9], "linear_compressibilities_along_x_y_z_per_TPa": [5.9, 5.9, 31.1], "longitudinal_sound_speed_km_per_s": 3.71, "transverse_sound_speed_km_per_s": 2.34, "mean_sound_speed_km_per_s": 2.58, "debye_temperature_K": 304, "minimum_lattice_thermal_conductivity_W_per_m_K": 0.73}, "structure": {"cell": {"a": 4.961, "c": 9.05}, "sites": [["Rb", "1a", 0, 0, 0], ["Sb", "1b", 0, 0, 0.5], ["As", "2d", "1/3", "2/3", 0.3007], ["O", "2d", "1/3", "2/3", 0.121], ["O", "6g", 0.0274, 0.3317, 0.3702]], "relaxed_in": "r²SCAN", "starting_structure": "a calculated one, made by putting other elements into a structure from the Materials Project or the Crystallography Open Database and relaxing it with the learned potential PET-OMat"}, "ground_state": {"method": "r²SCAN", "program": "dft", "energy_above_hull_meV_per_atom": 0, "magnetic_order": "none"}, "run_times": {"this_property": ["r²SCAN relaxation in a fixed cell for the elastic constants, 5 runs (12 atoms, 150 k-points): from 13 s (3 steps) to 40 s (6 steps) on 16 vCPUs (Intel Xeon), summing to 2.1 min."]}}